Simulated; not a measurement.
{"formula": "(H3O)Nd(SO4)2", "space_group": "P2_1/c", "property": "relaxed structure and formation energy", "method": {"name": "r²SCAN+rVV10", "program": "our DFT code", "known_error": "On layered crystals in our tests, it missed measured formation enthalpies by 0.08 eV per atom and volumes by 1.9% on average. Its competing phases and elements may have used any of our builds. Put on one zero, their energies agreed within 0.13 meV per atom in nine of ten, but about one magnetic run in fifty ended in another state."}, "notes": ["DFT took every step of the relaxation. No distortion of lower symmetry was looked for, except any that an order of spins or orbitals brings, so the crystal may be unstable against one.", "The hull is built from a list of measured and predicted phases of these elements, in the same method. Most of those were relaxed by a learned potential and then loosely by DFT, which in a few left the potential's cell as it was.", "The formation energy leaves out zero-point energy, which matters with so much hydrogen.", "A label such as H1 counts that element's sites, in the structure's order.", "A real form can lie above another if it is made at high pressure or temperature. DFT can also misrank two forms, as r²SCAN puts rutile above anatase, and hcp Co above bcc.", "Nd is calculated as trivalent, with its 4f electrons held in the core, so their moment and levels are left out. Its PAW file is pslibrary's, regenerated with an added f projector that was set by agreement with VASP.", "Holding 4f in the core leaves false steps in formation energy from one lanthanide to the next. In our tests against measurement, and relative to La₂O₃, the sesquioxides in plain r²SCAN are bound too weakly by 0.4 eV for each Pr, 0.25 for Nd and 0.1 for Sm, and too strongly by up to 0.1 for Tb to Er and 0.2 for Tm. Gd's and Lu's, with 4f in the valence, are 0.15 and 0.2 too weak on that scale. The steps are smaller in alloys. The energy above the hull mostly cancels these steps. A frozen 4f shell overstates the lanthanides' contraction. In our r²SCAN tests against measured cells, insulators' volumes were typically 2% too large with Pr or Nd and 1 to 2% too small with Dy to Tm, against 0.5% too large with Y, La or Lu.", "The gap in r²SCAN+rVV10 is usually too narrow, but the 4f levels that are left out, above all Pr's and Tb's, can really lie inside a wide gap, and make the real one narrower still."], "caution": "Some of these results are doubtful; see the notes after them.", "structure": {"cell": {"a": 8.597, "b": 6.967, "c": 10.619, "beta": 90.96}, "sites": [["Nd", "4e", 0.0586, 0.1688, 0.3456], ["H", "4e", 0.3525, 0.5304, 0.6601], ["H", "4e", 0.4105, 0.7443, 0.1297], ["H", "4e", 0.4667, 0.071, 0.8672], ["S", "4e", 0.1917, 0.6646, 0.3913], ["S", "4e", 0.2774, 0.3502, 0.0825], ["O", "4e", 0.1005, 0.5093, 0.323], ["O", "4e", 0.1326, 0.6781, 0.5199], ["O", "4e", 0.115, 0.0704, 0.5627], ["O", "4e", 0.1512, 0.6619, 0.8129], ["O", "4e", 0.2645, 0.1949, 0.1791], ["O", "4e", 0.3112, 0.2653, 0.9582], ["O", "4e", 0.3568, 0.6291, 0.392], ["O", "4e", 0.3836, 0, 0.6211], ["O", "4e", 0.4362, 0.628, 0.6662]], "relaxed_in": "r²SCAN+rVV10", "before_relaxation": {"source": "a measured one from the Crystallography Open Database", "space_group": "P2_1/c", "cell": {"a": 8.859, "b": 7.179, "c": 10.795, "beta": 91.67}, "sites": [["Nd", "4e", 0.0536, 0.1713, 0.3495], ["H", "4e", 0.3569, 0.5745, 0.653], ["H", "4e", 0.421, 0.7313, 0.152], ["H", "4e", 0.4765, 0.105, 0.862], ["S", "4e", 0.1769, 0.6679, 0.3876], ["S", "4e", 0.2663, 0.3372, 0.0871], ["O", "4e", 0.0996, 0.5118, 0.3185], ["O", "4e", 0.1174, 0.6746, 0.5126], ["O", "4e", 0.1259, 0.0511, 0.5595], ["O", "4e", 0.1282, 0.6648, 0.8121], ["O", "4e", 0.2333, 0.1977, 0.1837], ["O", "4e", 0.2909, 0.2416, 0.968], ["O", "4e", 0.3385, 0.6499, 0.3893], ["O", "4e", 0.39, 0.045, 0.6256], ["O", "4e", 0.4351, 0.6484, 0.6568]]}}, "values": {"formation_energy_eV_per_atom": -1.847, "energy_above_hull_meV_per_atom": 7, "band_gap_eV": 6.33, "gap_is_direct": false, "least_direct_gap_eV": 6.36, "density_g_per_cm3": 3.71, "volume_Å3_per_atom": 10.6, "magnetic_order_without_4f_moments": "none", "dimensions_of_bonding": 2, "is_polar": false, "nearest_neighbours_Å": {"H–O": 0.99, "S–O": 1.44, "Nd–O": 2.41}, "neighbours": {"Nd": "9 O at 2.41 to 2.72 Å [1 more O at 3.55 Å]", "H1": "1 O at 0.99 Å, facing 1 O at 1.76 Å (O–H···O 157°)", "H2 and H3": "1 O at 0.99 Å, facing 1 O at 1.71 to 1.72 Å (O–H···O 148 to 159°)", "S1 and S2": "4 O at 1.44 to 1.51 Å", "O1, O3 and O4": "1 S at 1.50 to 1.51 Å and 2 Nd at 2.41 to 2.72 Å", "O2, O5 and O6": "1 S at 1.47 to 1.50 Å and 1 Nd at 2.44 to 2.53 Å", "O7 and O8": "1 S at 1.44 Å", "O9": "3 H at 0.99 Å"}, "lowest_mixture_of_other_formulas": [{"formula": "Nd2(SO4)3", "space_group": "C2/c", "share_of_atoms": 0.496, "formation_energy_eV_per_atom": -2.354, "structure_is_from": "the Materials Project"}, {"formula": "(H3O)HSO4", "space_group": "P2_1/c", "share_of_atoms": 0.333, "formation_energy_eV_per_atom": -1.214, "structure_is_from": "the Materials Project"}, {"formula": "Nd2(SO4)3·8H2O", "space_group": "C2/c", "share_of_atoms": 0.171, "formation_energy_eV_per_atom": -1.618, "structure_is_from": "the Materials Project"}], "energy_above_that_mixture_meV_per_atom": 2, "lower_form_from_a_second_start": {"space_group": "P2_1/c", "cell": {"a": 8.215, "b": 7.145, "c": 10.74, "beta": 91.95}, "sites": [["Nd", "4e", 0.0555, 0.1655, 0.345], ["H", "4e", 0.3612, 0.5277, 0.645], ["H", "4e", 0.501, 0.8258, 0.102], ["H", "4e", 0.5094, 0.1076, 0.751], ["S", "4e", 0.186, 0.6625, 0.3936], ["S", "4e", 0.2904, 0.3381, 0.0836], ["O", "4e", 0.1127, 0.5034, 0.3172], ["O", "4e", 0.1065, 0.6653, 0.5141], ["O", "4e", 0.1402, 0.0479, 0.557], ["O", "4e", 0.1341, 0.6698, 0.8157], ["O", "4e", 0.251, 0.1841, 0.1718], ["O", "4e", 0.3238, 0.2566, 0.9597], ["O", "4e", 0.3597, 0.6473, 0.4076], ["O", "4e", 0.4212, 0.0458, 0.6345], ["O", "4e", 0.4248, 0.6402, 0.6686]]}}, "measured": ["Measured at an unlisted temperature: a = 8.859 Å, b = 7.179 Å, c = 10.795 Å and β = 91.67° (Zhang and Zhang, Acta Crystallographica C, 2010; COD 2017526). The relaxed volume is 7.3% smaller. In the measured cell, the relaxed fractional coordinates put the farthest atom 0.33 Å from its measured place.", "Measured: volume 11.44 Å³/atom (293 K, diffraction)."], "notes_on_the_results": {"notes": ["Its volume ends 7% smaller than in the measured structure from which it began. The calculation leaves out thermal and zero-point expansion.", "Through its 9 O, Nd shares edges with 3 Nd and 2 S, and corners with 5 S. Through its 4 O, S1 shares an edge with 1 Nd, and corners with 3 Nd. Through its 4 O, S2 shares an edge with 1 Nd, and corners with 2 Nd.", "The strongest bonds, judged by their lengths, form layers and separate H₃O groups, and the shortest contact between those is H–O at 1.71 Å. Between atoms other than H it is O–O at 2.61 Å.", "Started from a learned potential's guess instead, DFT relaxes the crystal into another form, with space group P2_1/c and 10.50 Å³ per atom, which is 12 meV per atom lower, and which the energy above the hull doesn't count.", "Neighbours in that form: Nd has 9 O at 2.38 to 2.57 Å. H1 has 1 O at 0.99 Å, and faces 1 O at 1.79 Å (O–H···O 156°). H2 has 1 O at 1.00 Å, and faces 1 O at 1.71 Å (O–H···O 157°). H3 has 1 O at 1.03 Å, and faces 1 O at 1.49 Å (O–H···O 175°). S1 and S2 have 4 O at 1.43 to 1.51 Å. O1, O3 and O4 have 1 S at 1.50 to 1.51 Å and 2 Nd at 2.47 to 2.57 Å. O2, O5 and O6 have 1 S at 1.47 to 1.49 Å and 1 Nd at 2.38 to 2.55 Å. O7 and O8 have 1 S at 1.43 to 1.45 Å. O9 has 3 H (1 at 0.99, 1 at 1.00 and 1 at 1.03 Å).", "In that form the strongest bonds, judged by their lengths, form layers and separate H₃O groups, and the shortest contact between those is H–O at 1.49 Å. Between atoms other than H it is O–O at 2.52 Å.", "The other values and the later notes are of the crystal, and not of that form.", "The formation energy is relative to double hcp Nd, H₂ molecules, orthorhombic S₈ and O₂ molecules.", "The crystal lies 7 meV per atom above another structure of this formula, one from Alexandria in space group P2_1/c too but with its atoms arranged differently. That structure has a formation energy of −1.854 eV per atom and 11.8 Å³ per atom, and is listed with 60 atoms in its primitive cell. On its own mesh of k-points, that structure's gap is 6.5 eV in r²SCAN+rVV10.", "The relaxed crystal is itself among the listed phases, one from the Materials Project, and the Materials Project or the COD lists a sample in its space group.", "No moments survive from a start with parallel spins.", "The band gap is indirect, from Γ to the zone-boundary point k = (0, 0.5, 0). The least direct gap lies at a point near k = (0, 0.43, 0). Here k is in the reciprocal axes of the conventional cell."]}, "run_times": {"relaxation_and_ground_state": ["The learned potential PET-OMat, first guess at the structure, which DFT may not use (60 atoms): 56 s on 4 vCPUs (AMD EPYC).", "Our DFT code, r²SCAN+rVV10 single point, 2 runs (60 atoms, 18 k-points, spin-polarised): 10 to 16 s each on 16 vCPUs (AMD EPYC).", "Our DFT code, r²SCAN+rVV10 relaxation, 7 runs (60 atoms): from 14 s (18 k-points, 2 steps) to 38 s (18 k-points, 14 steps) on 16 vCPUs (AMD EPYC), summing to 2.7 min.", "Our DFT code, r²SCAN+rVV10 single point with band energies, 3 runs (60 atoms, 18 k-points): from 12 s (bands at 10 k-points) to 26 s (bands at 46 k-points) on 16 vCPUs (AMD EPYC), summing to 54 s.", "Together these used 69 vCPU-minutes."]}}